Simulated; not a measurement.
{"formula": "La2AgScSe5", "space_group": "Cmc2_1", "property": "relaxed structure and formation energy", "method": {"name": "r²SCAN+rVV10", "program": "dft"}, "notes": ["A learned potential took the relaxation's first steps, and DFT finished it. No distortion of lower symmetry was looked for, except any that an order of spins or orbitals brings, so the crystal may be unstable against one.", "The hull is built from a list of measured and predicted phases of these elements, in the same method. Most of those were relaxed by a learned potential and then loosely by DFT, which in a few left the potential's cell as it was.", "In our tests the cohesive energies of 22 transition metals missed by 0.4 eV per atom on average, and a compound carries its elements' errors in proportion.", "A label such as La1 counts that element's sites, in the structure's order.", "The formation energy is relative to fcc Ag, double hcp La, hcp Sc (ferromagnetic in r²SCAN+rVV10, unlike the real metal; the moments lower that metal by about 40 meV per Sc atom) and trigonal Se.", "Our list of phases has no other structure of this formula, so none was compared.", "r²SCAN+rVV10 puts Cu's and Ag's filled d levels too high, so such a compound's gap is typically 0.6 to 1.1 eV too narrow, and can close."], "caution": "Some of these results are doubtful; see the notes after them.", "values": {"formation_energy_eV_per_atom": -1.854, "energy_above_hull_meV_per_atom": 44, "cohesive_energy_eV_per_atom": 5.11, "band_gap_eV": 0.38, "gap_is_direct": false, "least_direct_gap_eV": 0.49, "density_g_per_cm3": 6.18, "volume_Å3_per_atom": 24.63, "magnetic_order": "none", "dimensions_of_bonding": 3, "is_polar": true, "nearest_neighbours_Å": {"Ag–Se": 2.52, "Sc–Se": 2.61, "La–Se": 3.01}, "neighbours": {"Ag": "4 Se (1 at 2.52, 2 at 2.53 and 1 at 2.71 Å) and 2 Sc at 3.24 Å [AgSe₄, with angles of 88, 107, 110 and 120°]", "La1 and La2": "8 Se at 3.01 to 3.29 Å", "Sc": "6 Se at 2.61 to 2.82 Å and 2 Ag at 3.24 Å [ScSe₆ octahedron, angles 84 to 102°]", "Se1": "1 Ag at 2.52 Å and 4 La (2 at 3.01 and 2 at 3.05 Å)", "Se2": "1 Sc at 2.76 Å and 4 La (2 at 3.14 and 2 at 3.18 Å)", "Se3": "1 Ag at 2.71 Å, 2 Sc at 2.82 Å and 3 La (1 at 3.12 and 2 at 3.29 Å)", "Se4": "2 Sc at 2.78 Å (96° apart) and 3 La (1 at 3.07 and 2 at 3.14 Å)", "Se5": "2 Ag at 2.53 Å, 1 Sc at 2.61 Å and 2 La at 3.15 and 3.20 Å"}, "shortest_distances_of_other_pairs_Å": {"La–Sc": 3.85}, "lowest_mixture_of_other_formulas": [{"formula": "LaScSe3", "space_group": "Pnma", "share_of_atoms": 0.556, "formation_energy_eV_per_atom": -2.188, "structure_is_from": "our own calculations"}, {"formula": "La10Se19", "space_group": "P4_2/n", "share_of_atoms": 0.322, "formation_energy_eV_per_atom": -2.102, "structure_is_from": "the Materials Project"}, {"formula": "Ag", "share_of_atoms": 0.089}, {"formula": "Ag2Se", "space_group": "P2_12_12_1", "share_of_atoms": 0.033, "formation_energy_eV_per_atom": -0.125, "structure_is_from": "the Materials Project"}], "energy_above_that_mixture_meV_per_atom": 44}, "structure": {"cell": {"a": 4.132, "b": 17.366, "c": 12.358}, "sites": [["Ag", "4a", 0, 0.0572, 0], ["La", "4a", 0, 0.3728, 0.1464], ["La", "4a", 0, 0.3888, 0.7671], ["Sc", "4a", 0, 0.3049, 0.4427], ["Se", "4a", 0, 0.0038, 0.6854], ["Se", "4a", 0, 0.1461, 0.4524], ["Se", "4a", 0, 0.1967, 0.0985], ["Se", "4a", 0, 0.2134, 0.7948], ["Se", "4a", 0, 0.4491, 0.3822]], "relaxed_in": "r²SCAN+rVV10", "before_relaxation": {"source": "a calculated one from the Alexandria database", "space_group": "Cmc2_1", "cell": {"a": 4.151, "b": 17.517, "c": 12.428}, "sites": [["Ag", "4a", 0, 0.0589, 0], ["La", "4a", 0, 0.3726, 0.1457], ["La", "4a", 0, 0.3888, 0.7666], ["Sc", "4a", 0, 0.3054, 0.4418], ["Se", "4a", 0, 0.0041, 0.6852], ["Se", "4a", 0, 0.1466, 0.4517], ["Se", "4a", 0, 0.197, 0.0994], ["Se", "4a", 0, 0.2136, 0.7935], ["Se", "4a", 0, 0.449, 0.3799]]}}, "notes_on_the_results": {"notes": ["With a gap as narrow as this crystal's, r²SCAN+rVV10 can put the wrong valley lowest, as it does in Ge.", "Through its 4 Se, Ag shares edges with 2 La and 2 Sc, and corners with 2 Ag (Ag–Se–Ag 110°) and 7 La. Through its 8 Se, La1 shares faces with 3 La and 1 Sc, edges with 3 La and 2 Sc, and corners with 5 Ag, 4 La and 2 Sc. Through its 8 Se, La2 shares faces with 3 La, edges with 2 Ag, 3 La and 3 Sc, and corners with 2 Ag, 4 La and 3 Sc. Through its 6 Se, Sc shares a face with 1 La, edges with 2 Ag, 5 La and 2 Sc, and corners with 5 La.", "No moments survive from a start with parallel spins.", "The band gap is indirect, from Γ to the zone-boundary point k = (0, 1, 0). The least direct gap lies at a point near k = (0, 0.47, 0). Here k is in the reciprocal axes of the conventional cell."], "on_the_method": {"known_error": "On compounds with a large volume per atom in our tests, it missed measured formation enthalpies by 0.06 eV per atom and volumes by 1.7% on average. Its competing phases and elements may have used any of our builds. Put on one zero, their energies agreed within 0.13 meV per atom in nine of ten, but about one magnetic run in fifty ended in another state."}}, "run_times": {"relaxation_and_ground_state": ["The learned potential PET-MAD, first guess at the structure, which DFT may not use (18 atoms): 11 s on 4 vCPUs (Intel Xeon).", "r²SCAN+rVV10 single point, 3 runs (18 atoms, 24 k-points): from 22 s (light settings) to 54 s (spin-polarised) on 4 vCPUs (AMD EPYC), summing to 1.8 min.", "r²SCAN+rVV10 single point, 2 runs (18 atoms): 17 s (120 k-points) and 19 s (160 k-points) on 16 vCPUs (AMD EPYC).", "r²SCAN+rVV10 relaxation (18 atoms, 81 k-points, 6 steps): 34 s on 16 vCPUs (Intel Xeon).", "r²SCAN+rVV10 single point with band energies, 3 runs (18 atoms, 81 k-points): from 18 s (bands at 18 k-points) to 37 s (bands at 86 k-points) on 16 vCPUs (AMD EPYC), summing to 73 s.", "Together these used 46 vCPU-minutes."]}}